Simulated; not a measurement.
{"material": "amorphous SiZnO₃ on 4H-SiC", "family": "amorphous insulators on GaN and silicon carbide", "design": {"channel": "4H-SiC", "host": "Si", "guest": "Zn", "share": 0.5, "nitrogen": 0}, "what": "one periodic stack of amorphous SiZnO₃ and 4H-SiC(0001), with two interfaces", "formula": "Zn23C120H24O81Si143", "method": "Quenched from the melt with the learned potential PET-MAD, and partly relaxed in r²SCAN with the channel's inner planes held. The barriers use this stack's line-up, HSE06 edges for the channel, and dielectric-dependent PBE0 edges for the vibrating glass. The channel is two mirrored halves, whose backs are capped with hydrogen and face each other across a gap.", "check_against_measurements": {"summary": "Barriers for holes were compared with 18 photoemission values from three groups, mostly of simple oxides on GaN. A change of insulator within one group's values was 0.63 eV off, against 1.03 eV for predicting no change, but among the metal oxides alone it was hardly better than predicting no change. Barriers for electrons failed the same check (1.6 eV off, no better than no change), and oxynitrides, the interface's own dipole and the other properties are unchecked.", "properties": {"barrier for holes": {"bar": "missed, with an error in a change of 0.63 eV, where 0.5 was allowed and predicting no change gives 1.03", "least_change_taken_as_resolved": "0.65 eV"}}, "failed": {"barrier for electrons": "an error in a change of 1.63 eV, against a bar of 0.50 and 1.60 for predicting no change"}}, "known_limit": "Against 12 measured cases on GaN and SiC, ten of this method's conduction edges were within about 0.8 eV, as often high as low. MgO's was about 3 eV too low, and that of an oxide of Al and Ti 1.5 eV too high. So a change in the barrier for electrons between insulators was no better than predicting none.", "caveats": ["By our own rule, a cell is partly crystallised if its cations' strongest Bragg peak is over half a perfect crystal's. Glassy ones have 0.15 to 0.4 of it, and some lie between.", "The hybrid's gaps of these glasses can miss those of real films by about 2 eV either way. Silica's is 9.9 eV against a measured 8.9 (Afanas'ev and Stesmans, 2000), and MgO's barriers on GaN are 2.3 eV for holes and 0.1 for electrons, against a measured 1.2 and 2.8 (Supardan and colleagues, 2019)."], "against_photoemission": "This very pair wasn't compared. In the check's SiO₂ on 4H-SiC, the insulator's conduction edge over the channel's valence edge is 0.13 eV above one group's measured value, and the barrier for holes is 0.88 eV above one group's measured value. This design may miss by another amount.", "quench_ps": 14.1, "partly_crystallised": false, "strongest_bragg_peak_of_the_cations": 0.27, "barriers_ev": {"electrons": 0.783, "holes": 2.485}, "r2scan_gap_at_one_k_point_ev": 2.554, "largest_force_left_ev_angstrom": 0.055, "structure_from_learned_potential": {"lattice_angstrom": [[9.228, 5.328, 0.0], [-9.228, 5.328, 0.0], [0.0, 0.0, 46.866]], "sites_fractional": [["Si", 0.999, 0.5072, 0.5846], ["Si", 0.1662, 0.838, 0.5836], ["Si", 0.9945, 0.0024, 0.5845], ["Si", 0.1662, 0.3399, 0.5869], ["Si", 0.3365, 0.6703, 0.5848], ["Si", 0.3336, 0.1721, 0.586], ["Si", 0.5, 0.5029, 0.5834], ["Si", 0.664, 0.8333, 0.5834], ["Si", 0.4981, 0.0029, 0.5863], ["Si", 0.6674, 0.336, 0.5861], ["Si", 0.8333, 0.6692, 0.583], ["Si", 0.8331, 0.1658, 0.5861], ["C", 0.1693, 0.6706, 0.5715], ["C", 0.3328, 0.0044, 0.572], ["C", 0.1653, 0.1713, 0.5729], ["C", 0.3322, 0.5016, 0.5714], ["C", 0.4991, 0.8371, 0.5712], ["C", 0.5002, 0.3363, 0.5717], ["C", 0.6665, 0.668, 0.5705], ["C", 0.8296, 0.0005, 0.5707], ["C", 0.667, 0.1681, 0.5726], ["C", 0.8323, 0.5017, 0.5707], ["C", 0.9998, 0.8376, 0.5706], ["C", 0.9992, 0.3373, 0.5731], ["Si", 0.1675, 0.6673, 0.531], ["Si", 0.3334, 0.0009, 0.5314], ["Si", 0.1666, 0.1679, 0.5318], ["Si", 0.3325, 0.4997, 0.531], ["Si", 0.4997, 0.8344, 0.531], ["Si", 0.5001, 0.3337, 0.5313], ["Si", 0.6667, 0.6666, 0.5304], ["Si", 0.8323, 0.0001, 0.5308], ["Si", 0.6668, 0.1667, 0.5318], ["Si", 0.8328, 0.4996, 0.5308], ["Si", 0.0001, 0.8344, 0.5306], ["Si", 0.9997, 0.3339, 0.5318], ["C", 0.1667, 0.5, 0.5177], ["C", 0.3333, 0.8333, 0.5177], ["C", 0.1667, 1.0, 0.5177], ["C", 0.3333, 0.3333, 0.5177], ["C", 0.5, 0.6667, 0.5177], ["C", 0.5, 0.1667, 0.5177], ["C", 0.6667, 0.5, 0.5177], ["C", 0.8333, 0.8333, 0.5177], ["C", 0.6667, 1.0, 0.5177], ["C", 0.8333, 0.3333, 0.5177], ["C", 0.0, 0.6667, 0.5177], ["C", 0.0, 0.1667, 0.5177], ["Si", 0.1667, 0.5, 0.4773], ["Si", 0.3333, 0.8333, 0.4773], ["Si", 0.1667, 1.0, 0.4773], ["Si", 0.3333, 0.3333, 0.4773], ["Si", 0.5, 0.6667, 0.4773], ["Si", 0.5, 0.1667, 0.4773], ["Si", 0.6667, 0.5, 0.4773], ["Si", 0.8333, 0.8333, 0.4773], ["Si", 0.6667, 1.0, 0.4773], ["Si", 0.8333, 0.3333, 0.4773], ["Si", 0.0, 0.6667, 0.4773], ["Si", 0.0, 0.1667, 0.4773], ["C", 0.1667, 0.6667, 0.4638], ["C", 0.3333, 0.0, 0.4638], ["C", 0.1667, 0.1667, 0.4638], ["C", 0.3333, 0.5, 0.4638], ["C", 0.5, 0.8333, 0.4638], ["C", 0.5, 0.3333, 0.4638], ["C", 0.6667, 0.6667, 0.4638], ["C", 0.8333, 0.0, 0.4638], ["C", 0.6667, 0.1667, 0.4638], ["C", 0.8333, 0.5, 0.4638], ["C", 0.0, 0.8333, 0.4638], ["C", 0.0, 0.3333, 0.4638], ["Si", 0.1667, 0.6667, 0.4235], ["Si", 0.3333, 0.0, 0.4235], ["Si", 0.1667, 0.1667, 0.4235], ["Si", 0.3333, 0.5, 0.4235], ["Si", 0.5, 0.8333, 0.4235], ["Si", 0.5, 0.3333, 0.4235], ["Si", 0.6667, 0.6667, 0.4235], ["Si", 0.8333, 0.0, 0.4235], ["Si", 0.6667, 0.1667, 0.4235], ["Si", 0.8333, 0.5, 0.4235], ["Si", 0.0, 0.8333, 0.4235], ["Si", 0.0, 0.3333, 0.4235], ["C", 1.0, 0.5, 0.4102], ["C", 0.1667, 0.8333, 0.4102], ["C", 0.0, 0.0, 0.4102], ["C", 0.1667, 0.3333, 0.4102], ["C", 0.3333, 0.6667, 0.4102], ["C", 0.3333, 0.1667, 0.4102], ["C", 0.5, 0.5, 0.4102], ["C", 0.6667, 0.8333, 0.4102], ["C", 0.5, 1.0, 0.4102], ["C", 0.6667, 0.3333, 0.4102], ["C", 0.8333, 0.6667, 0.4102], ["C", 0.8333, 0.1667, 0.4102], ["Si", 1.0, 0.5, 0.3698], ["Si", 0.1667, 0.8333, 0.3698], ["Si", 0.0, 0.0, 0.3698], ["Si", 0.1667, 0.3333, 0.3698], ["Si", 0.3333, 0.6667, 0.3698], ["Si", 0.3333, 0.1667, 0.3698], ["Si", 0.5, 0.5, 0.3698], ["Si", 0.6667, 0.8333, 0.3698], ["Si", 0.5, 1.0, 0.3698], ["Si", 0.6667, 0.3333, 0.3698], ["Si", 0.8333, 0.6667, 0.3698], ["Si", 0.8333, 0.1667, 0.3698], ["C", 0.1667, 0.6667, 0.3564], ["C", 0.3333, 0.0, 0.3564], ["C", 0.1667, 0.1667, 0.3564], ["C", 0.3333, 0.5, 0.3564], ["C", 0.5, 0.8333, 0.3564], ["C", 0.5, 0.3333, 0.3564], ["C", 0.6667, 0.6667, 0.3564], ["C", 0.8333, 0.0, 0.3564], ["C", 0.6667, 0.1667, 0.3564], ["C", 0.8333, 0.5, 0.3564], ["C", 0.0, 0.8333, 0.3564], ["C", 0.0, 0.3333, 0.3564], ["H", 0.1667, 0.6667, 0.3335], ["H", 0.3333, 0.0, 0.3335], ["H", 0.1667, 0.1667, 0.3335], ["H", 0.3333, 0.5, 0.3335], ["H", 0.5, 0.8333, 0.3335], ["H", 0.5, 0.3333, 0.3335], ["H", 0.6667, 0.6667, 0.3335], ["H", 0.8333, 0.0, 0.3335], ["H", 0.6667, 0.1667, 0.3335], ["H", 0.8333, 0.5, 0.3335], ["H", 0.0, 0.8333, 0.3335], ["H", 0.0, 0.3333, 0.3335], ["Si", 0.0015, 0.5018, 0.0019], ["Si", 0.1694, 0.8355, 0.0007], ["Si", 0.0007, 0.9966, 0.999], ["Si", 0.1642, 0.3287, 0.9995], ["Si", 0.3324, 0.6669, 0.9981], ["Si", 0.3325, 0.165, 0.0004], ["Si", 0.5015, 0.5023, 0.0013], ["Si", 0.6673, 0.8308, 0.9992], ["Si", 0.4994, 0.0017, 0.0006], ["Si", 0.6705, 0.3352, 1.0], ["Si", 0.8314, 0.6657, 0.0012], ["Si", 0.8352, 0.1717, 0.9989], ["C", 0.1689, 0.6685, 0.0131], ["C", 0.334, 0.0012, 0.0148], ["C", 0.1665, 0.1652, 0.0133], ["C", 0.3316, 0.4991, 0.0124], ["C", 0.5003, 0.8332, 0.0119], ["C", 0.5012, 0.3335, 0.0123], ["C", 0.6663, 0.6672, 0.0149], ["C", 0.8332, 0.0017, 0.0115], ["C", 0.6677, 0.1673, 0.0131], ["C", 0.8335, 0.5006, 0.0144], ["C", 0.0004, 0.8313, 0.0133], ["C", 0.0012, 0.3333, 0.0138], ["Si", 0.1674, 0.6672, 0.0537], ["Si", 0.3332, 0.0002, 0.0543], ["Si", 0.1665, 0.1663, 0.0536], ["Si", 0.3327, 0.5, 0.0533], ["Si", 0.5, 0.833, 0.0531], ["Si", 0.5003, 0.3333, 0.0536], ["Si", 0.6666, 0.667, 0.0544], ["Si", 0.8332, 0.0006, 0.0529], ["Si", 0.6671, 0.1667, 0.0536], ["Si", 0.8331, 0.5001, 0.0542], ["Si", 0.0002, 0.8331, 0.0537], ["Si", 0.0001, 0.3328, 0.0539], ["C", 0.1667, 0.5, 0.067], ["C", 0.3333, 0.8333, 0.067], ["C", 0.1667, 1.0, 0.067], ["C", 0.3333, 0.3333, 0.067], ["C", 0.5, 0.6667, 0.067], ["C", 0.5, 0.1667, 0.067], ["C", 0.6667, 0.5, 0.067], ["C", 0.8333, 0.8333, 0.067], ["C", 0.6667, 1.0, 0.067], ["C", 0.8333, 0.3333, 0.067], ["C", 0.0, 0.6667, 0.067], ["C", 0.0, 0.1667, 0.067], ["Si", 0.1667, 0.5, 0.1074], ["Si", 0.3333, 0.8333, 0.1074], ["Si", 0.1667, 1.0, 0.1074], ["Si", 0.3333, 0.3333, 0.1074], ["Si", 0.5, 0.6667, 0.1074], ["Si", 0.5, 0.1667, 0.1074], ["Si", 0.6667, 0.5, 0.1074], ["Si", 0.8333, 0.8333, 0.1074], ["Si", 0.6667, 1.0, 0.1074], ["Si", 0.8333, 0.3333, 0.1074], ["Si", 0.0, 0.6667, 0.1074], ["Si", 0.0, 0.1667, 0.1074], ["C", 0.1667, 0.6667, 0.1209], ["C", 0.3333, 0.0, 0.1209], ["C", 0.1667, 0.1667, 0.1209], ["C", 0.3333, 0.5, 0.1209], ["C", 0.5, 0.8333, 0.1209], ["C", 0.5, 0.3333, 0.1209], ["C", 0.6667, 0.6667, 0.1209], ["C", 0.8333, 0.0, 0.1209], ["C", 0.6667, 0.1667, 0.1209], ["C", 0.8333, 0.5, 0.1209], ["C", 0.0, 0.8333, 0.1209], ["C", 0.0, 0.3333, 0.1209], ["Si", 0.1667, 0.6667, 0.1612], ["Si", 0.3333, 0.0, 0.1612], ["Si", 0.1667, 0.1667, 0.1612], ["Si", 0.3333, 0.5, 0.1612], ["Si", 0.5, 0.8333, 0.1612], ["Si", 0.5, 0.3333, 0.1612], ["Si", 0.6667, 0.6667, 0.1612], ["Si", 0.8333, 0.0, 0.1612], ["Si", 0.6667, 0.1667, 0.1612], ["Si", 0.8333, 0.5, 0.1612], ["Si", 0.0, 0.8333, 0.1612], ["Si", 0.0, 0.3333, 0.1612], ["C", 1.0, 0.5, 0.1745], ["C", 0.1667, 0.8333, 0.1745], ["C", 0.0, 0.0, 0.1745], ["C", 0.1667, 0.3333, 0.1745], ["C", 0.3333, 0.6667, 0.1745], ["C", 0.3333, 0.1667, 0.1745], ["C", 0.5, 0.5, 0.1745], ["C", 0.6667, 0.8333, 0.1745], ["C", 0.5, 1.0, 0.1745], ["C", 0.6667, 0.3333, 0.1745], ["C", 0.8333, 0.6667, 0.1745], ["C", 0.8333, 0.1667, 0.1745], ["Si", 1.0, 0.5, 0.2149], ["Si", 0.1667, 0.8333, 0.2149], ["Si", 0.0, 0.0, 0.2149], ["Si", 0.1667, 0.3333, 0.2149], ["Si", 0.3333, 0.6667, 0.2149], ["Si", 0.3333, 0.1667, 0.2149], ["Si", 0.5, 0.5, 0.2149], ["Si", 0.6667, 0.8333, 0.2149], ["Si", 0.5, 1.0, 0.2149], ["Si", 0.6667, 0.3333, 0.2149], ["Si", 0.8333, 0.6667, 0.2149], ["Si", 0.8333, 0.1667, 0.2149], ["C", 0.1667, 0.6667, 0.2284], ["C", 0.3333, 0.0, 0.2284], ["C", 0.1667, 0.1667, 0.2284], ["C", 0.3333, 0.5, 0.2284], ["C", 0.5, 0.8333, 0.2284], ["C", 0.5, 0.3333, 0.2284], ["C", 0.6667, 0.6667, 0.2284], ["C", 0.8333, 0.0, 0.2284], ["C", 0.6667, 0.1667, 0.2284], ["C", 0.8333, 0.5, 0.2284], ["C", 0.0, 0.8333, 0.2284], ["C", 0.0, 0.3333, 0.2284], ["H", 0.1667, 0.6667, 0.2512], ["H", 0.3333, 0.0, 0.2512], ["H", 0.1667, 0.1667, 0.2512], ["H", 0.3333, 0.5, 0.2512], ["H", 0.5, 0.8333, 0.2512], ["H", 0.5, 0.3333, 0.2512], ["H", 0.6667, 0.6667, 0.2512], ["H", 0.8333, 0.0, 0.2512], ["H", 0.6667, 0.1667, 0.2512], ["H", 0.8333, 0.5, 0.2512], ["H", 0.0, 0.8333, 0.2512], ["H", 0.0, 0.3333, 0.2512], ["O", 0.9955, 0.7131, 0.665], ["O", 0.6977, 0.3746, 0.7094], ["O", 0.3341, 0.148, 0.965], ["O", 0.5301, 0.1595, 0.6703], ["O", 0.2032, 0.7957, 0.8025], ["O", 0.4898, 0.9787, 0.8613], ["Zn", 0.3002, 0.762, 0.9279], ["Zn", 0.3164, 0.4899, 0.9448], ["O", 0.4539, 0.7854, 0.9025], ["Si", 0.5903, 0.5545, 0.7974], ["Si", 0.986, 0.5494, 0.9011], ["O", 0.5162, 0.0893, 0.7977], ["Si", 0.923, 0.3707, 0.8466], ["O", 0.2517, 0.3467, 0.7582], ["O", 0.5525, 0.3964, 0.8108], ["O", 0.0032, 0.5429, 0.619], ["Zn", 0.6505, 0.3046, 0.7922], ["O", 0.9744, 0.0244, 0.9083], ["O", 0.6921, 0.9958, 0.8126], ["O", 0.0044, 0.9879, 0.9652], ["Si", 0.1227, 0.1934, 0.7699], ["O", 0.6968, 0.3417, 0.9651], ["O", 0.2001, 0.6674, 0.6955], ["Si", 0.2745, 0.7511, 0.7778], ["O", 0.9964, 0.447, 0.7191], ["O", 0.0279, 0.171, 0.6621], ["O", 0.5075, 0.2933, 0.8809], ["O", 0.8412, 0.9933, 0.721], ["O", 0.6832, 0.8939, 0.8654], ["Zn", 0.0721, 0.6879, 0.7264], ["O", 0.1969, 0.8565, 0.9656], ["Zn", 0.7727, 0.8799, 0.827], ["O", 0.8442, 0.2066, 0.9634], ["O", 0.3436, 0.1833, 0.6207], ["O", 0.5752, 0.9062, 0.7099], ["Si", 0.9964, 0.6815, 0.6312], ["O", 0.6439, 0.5468, 0.7651], ["Zn", 0.6592, 0.1142, 0.6476], ["O", 0.7855, 0.3146, 0.8241], ["O", 0.0144, 0.8709, 0.711], ["O", 0.6454, 0.8061, 0.6182], ["Zn", 0.95, 0.842, 0.9126], ["O", 0.8692, 0.2219, 0.8651], ["Si", 0.0231, 0.8714, 0.6755], ["Si", 0.1072, 0.3389, 0.6545], ["O", 0.4484, 0.8211, 0.7833], ["O", 0.6857, 0.668, 0.713], ["O", 0.8594, 0.811, 0.7566], ["Si", 0.9438, 0.9386, 0.7341], ["O", 0.7392, 0.9986, 0.6617], ["Zn", 0.2424, 0.0721, 0.7119], ["O", 0.1709, 0.3617, 0.6221], ["Si", 0.1069, 0.4945, 0.6914], ["O", 0.2195, 0.5733, 0.7757], ["Si", 0.5099, 0.8349, 0.8701], ["Si", 0.7118, 0.0351, 0.7263], ["O", 0.778, 0.1977, 0.7156], ["Si", 0.6673, 0.6593, 0.9514], ["Zn", 0.3487, 0.0339, 0.6448], ["Zn", 0.3818, 0.7655, 0.7178], ["O", 0.6665, 0.636, 0.9182], ["O", 0.487, 0.0009, 0.6211], ["Si", 0.5377, 0.2677, 0.6962], ["O", 0.3972, 0.68, 0.8523], ["Si", 0.1577, 0.1401, 0.8314], ["O", 0.6661, 0.803, 0.9644], ["Zn", 0.5157, 0.352, 0.6401], ["O", 0.1003, 0.0776, 0.7434], ["Si", 0.8905, 0.0371, 0.6454], ["Zn", 0.8928, 0.06, 0.8756], ["Zn", 0.42, 0.0884, 0.8845], ["Zn", 0.6801, 0.1132, 0.8435], ["Si", 0.3367, 0.0061, 0.9523], ["O", 0.2502, 0.3143, 0.8403], ["O", 0.9501, 0.5014, 0.8678], ["O", 0.971, 0.0004, 0.6186], ["Zn", 0.527, 0.4518, 0.9022], ["O", 0.9899, 0.039, 0.8409], ["O", 0.3999, 0.5956, 0.7332], ["O", 0.4299, 0.1825, 0.7224], ["O", 0.1467, 0.8261, 0.6191], ["Zn", 0.9424, 0.3383, 0.7889], ["O", 0.0082, 0.4134, 0.6631], ["Si", 0.5821, 0.9843, 0.788], ["O", 0.894, 0.8964, 0.6653], ["O", 0.6721, 0.0347, 0.7591], ["Zn", 0.3099, 0.573, 0.8879], ["O", 0.3607, 0.6678, 0.6198], ["O", 0.1731, 0.1317, 0.7965], ["O", 0.5018, 0.5204, 0.6193], ["O", 0.0608, 0.4237, 0.8249], ["O", 0.1613, 0.3192, 0.9643], ["O", 0.4811, 0.0077, 0.9656], ["O", 0.2169, 0.4277, 0.6826], ["O", 0.326, 0.6593, 0.9631], ["Zn", 0.4762, 0.5306, 0.6998], ["O", 0.8772, 0.5911, 0.7362], ["Si", 0.8473, 0.3574, 0.9518], ["O", 0.5144, 0.6686, 0.6668], ["Zn", 0.321, 0.9833, 0.8162], ["O", 0.1928, 0.9941, 0.6725], ["O", 0.3422, 0.4402, 0.9082], ["O", 0.8014, 0.3474, 0.7632], ["O", 0.8701, 0.3972, 0.9188], ["O", 0.2731, 0.0869, 0.8432], ["Si", 0.3311, 0.5193, 0.7632], ["Si", 0.8194, 0.3602, 0.7282], ["Si", 0.7628, 0.6471, 0.7411], ["O", 0.8068, 0.6591, 0.9665], ["O", 0.4862, 0.3734, 0.6803], ["O", 0.2547, 0.7993, 0.7457], ["O", 0.9778, 0.1944, 0.7751], ["O", 0.9876, 0.493, 0.9672], ["O", 0.9688, 0.6849, 0.909], ["O", 0.3283, 0.9763, 0.9188], ["Si", 0.5037, 0.6686, 0.6331], ["O", 0.1524, 0.5874, 0.908], ["O", 0.6952, 0.6868, 0.8165], ["Zn", 0.0478, 0.1456, 0.9407], ["O", 0.5151, 0.5197, 0.9657], ["Zn", 0.6888, 0.8272, 0.6864], ["Zn", 0.2725, 0.5065, 0.8275], ["Zn", 0.4384, 0.3133, 0.8448], ["O", 0.8519, 0.6749, 0.6179], ["O", 0.4297, 0.5468, 0.7926], ["O", 0.6658, 0.338, 0.6204], ["O", 0.8409, 0.1519, 0.6208]]}, "structure_after_r2scan": {"lattice_angstrom": [[9.228, 5.328, 0.0], [-9.228, 5.328, 0.0], [0.0, 0.0, 46.866]], "sites_fractional": [["Si", 0.9991, 0.5044, 0.5844], ["Si", 0.1658, 0.8352, 0.5835], ["Si", 0.9946, 0.9998, 0.5843], ["Si", 0.1664, 0.3374, 0.5865], ["Si", 0.3367, 0.6679, 0.5848], ["Si", 0.3338, 0.1696, 0.5861], ["Si", 0.5, 0.5004, 0.5832], ["Si", 0.664, 0.8307, 0.5834], ["Si", 0.4985, 0.0003, 0.5861], ["Si", 0.6678, 0.3342, 0.5859], ["Si", 0.8338, 0.6671, 0.5831], ["Si", 0.833, 0.1637, 0.5861], ["C", 0.1697, 0.6685, 0.5716], ["C", 0.3327, 0.0021, 0.5721], ["C", 0.1653, 0.169, 0.573], ["C", 0.3322, 0.4997, 0.5713], ["C", 0.4994, 0.835, 0.5712], ["C", 0.5001, 0.3341, 0.5716], ["C", 0.667, 0.666, 0.5705], ["C", 0.8297, 0.9985, 0.5708], ["C", 0.6672, 0.1664, 0.5726], ["C", 0.8325, 0.4999, 0.5706], ["C", 0.9998, 0.8358, 0.5706], ["C", 0.9992, 0.3351, 0.573], ["Si", 0.1678, 0.667, 0.5311], ["Si", 0.3333, 0.0005, 0.5314], ["Si", 0.1667, 0.1674, 0.5318], ["Si", 0.3326, 0.4994, 0.5311], ["Si", 0.4998, 0.8341, 0.5311], ["Si", 0.5, 0.3334, 0.5313], ["Si", 0.667, 0.6663, 0.5305], ["Si", 0.8321, 0.9996, 0.5309], ["Si", 0.667, 0.1664, 0.5318], ["Si", 0.8328, 0.4993, 0.5309], ["Si", 0.0, 0.834, 0.5307], ["Si", 0.9996, 0.3335, 0.5318], ["C", 0.1667, 0.5, 0.5177], ["C", 0.3333, 0.8333, 0.5177], ["C", 0.1667, 1.0, 0.5177], ["C", 0.3333, 0.3333, 0.5177], ["C", 0.5, 0.6667, 0.5177], ["C", 0.5, 0.1667, 0.5177], ["C", 0.6667, 0.5, 0.5177], ["C", 0.8333, 0.8333, 0.5177], ["C", 0.6667, 1.0, 0.5177], ["C", 0.8333, 0.3333, 0.5177], ["C", 0.0, 0.6667, 0.5177], ["C", 0.0, 0.1667, 0.5177], ["Si", 0.1667, 0.5, 0.4773], ["Si", 0.3333, 0.8333, 0.4773], ["Si", 0.1667, 1.0, 0.4773], ["Si", 0.3333, 0.3333, 0.4773], ["Si", 0.5, 0.6667, 0.4773], ["Si", 0.5, 0.1667, 0.4773], ["Si", 0.6667, 0.5, 0.4773], ["Si", 0.8333, 0.8333, 0.4773], ["Si", 0.6667, 1.0, 0.4773], ["Si", 0.8333, 0.3333, 0.4773], ["Si", 0.0, 0.6667, 0.4773], ["Si", 0.0, 0.1667, 0.4773], ["C", 0.1667, 0.6667, 0.4638], ["C", 0.3333, 0.0, 0.4638], ["C", 0.1667, 0.1667, 0.4638], ["C", 0.3333, 0.5, 0.4638], ["C", 0.5, 0.8333, 0.4638], ["C", 0.5, 0.3333, 0.4638], ["C", 0.6667, 0.6667, 0.4638], ["C", 0.8333, 0.0, 0.4638], ["C", 0.6667, 0.1667, 0.4638], ["C", 0.8333, 0.5, 0.4638], ["C", 0.0, 0.8333, 0.4638], ["C", 0.0, 0.3333, 0.4638], ["Si", 0.1667, 0.6667, 0.4235], ["Si", 0.3333, 0.0, 0.4235], ["Si", 0.1667, 0.1667, 0.4235], ["Si", 0.3333, 0.5, 0.4235], ["Si", 0.5, 0.8333, 0.4235], ["Si", 0.5, 0.3333, 0.4235], ["Si", 0.6667, 0.6667, 0.4235], ["Si", 0.8333, 0.0, 0.4235], ["Si", 0.6667, 0.1667, 0.4235], ["Si", 0.8333, 0.5, 0.4235], ["Si", 0.0, 0.8333, 0.4235], ["Si", 0.0, 0.3333, 0.4235], ["C", 1.0, 0.5, 0.4102], ["C", 0.1667, 0.8333, 0.4102], ["C", 0.0, 0.0, 0.4102], ["C", 0.1667, 0.3333, 0.4102], ["C", 0.3333, 0.6667, 0.4102], ["C", 0.3333, 0.1667, 0.4102], ["C", 0.5, 0.5, 0.4102], ["C", 0.6667, 0.8333, 0.4102], ["C", 0.5, 1.0, 0.4102], ["C", 0.6667, 0.3333, 0.4102], ["C", 0.8333, 0.6667, 0.4102], ["C", 0.8333, 0.1667, 0.4102], ["Si", 1.0, 0.5, 0.3698], ["Si", 0.1667, 0.8333, 0.3698], ["Si", 0.0, 0.0, 0.3698], ["Si", 0.1667, 0.3333, 0.3698], ["Si", 0.3333, 0.6667, 0.3698], ["Si", 0.3333, 0.1667, 0.3698], ["Si", 0.5, 0.5, 0.3698], ["Si", 0.6667, 0.8333, 0.3698], ["Si", 0.5, 1.0, 0.3698], ["Si", 0.6667, 0.3333, 0.3698], ["Si", 0.8333, 0.6667, 0.3698], ["Si", 0.8333, 0.1667, 0.3698], ["C", 0.1667, 0.6667, 0.3564], ["C", 0.3333, 0.0, 0.3564], ["C", 0.1667, 0.1667, 0.3564], ["C", 0.3333, 0.5, 0.3564], ["C", 0.5, 0.8333, 0.3564], ["C", 0.5, 0.3333, 0.3564], ["C", 0.6667, 0.6667, 0.3564], ["C", 0.8333, 0.0, 0.3564], ["C", 0.6667, 0.1667, 0.3564], ["C", 0.8333, 0.5, 0.3564], ["C", 0.0, 0.8333, 0.3564], ["C", 0.0, 0.3333, 0.3564], ["H", 0.1667, 0.6667, 0.3335], ["H", 0.3333, 0.0, 0.3335], ["H", 0.1667, 0.1667, 0.3335], ["H", 0.3333, 0.5, 0.3335], ["H", 0.5, 0.8333, 0.3335], ["H", 0.5, 0.3333, 0.3335], ["H", 0.6667, 0.6667, 0.3335], ["H", 0.8333, 0.0, 0.3335], ["H", 0.6667, 0.1667, 0.3335], ["H", 0.8333, 0.5, 0.3335], ["H", 0.0, 0.8333, 0.3335], ["H", 0.0, 0.3333, 0.3335], ["Si", 0.0007, 0.5003, 0.0016], ["Si", 0.1688, 0.834, 0.0006], ["Si", 0.9998, 0.9949, 0.9993], ["Si", 0.1633, 0.3268, 0.9993], ["Si", 0.3319, 0.6655, 0.9979], ["Si", 0.3319, 0.1635, 0.0002], ["Si", 0.5014, 0.5009, 0.0011], ["Si", 0.6668, 0.8304, 0.9994], ["Si", 0.499, 0.0005, 0.0005], ["Si", 0.6701, 0.3338, 0.9998], ["Si", 0.8317, 0.665, 0.0013], ["Si", 0.8345, 0.1701, 0.9991], ["C", 0.1682, 0.667, 0.0129], ["C", 0.3336, 0.0, 0.0146], ["C", 0.1663, 0.164, 0.0132], ["C", 0.3315, 0.4978, 0.0121], ["C", 0.4998, 0.8323, 0.0119], ["C", 0.5008, 0.3324, 0.012], ["C", 0.666, 0.6662, 0.0148], ["C", 0.8327, 0.0006, 0.0117], ["C", 0.6669, 0.166, 0.0131], ["C", 0.8332, 0.4998, 0.0142], ["C", 0.0001, 0.83, 0.0134], ["C", 0.0011, 0.3325, 0.0137], ["Si", 0.1671, 0.6668, 0.0535], ["Si", 0.3331, 0.0, 0.0542], ["Si", 0.1665, 0.1661, 0.0535], ["Si", 0.3326, 0.4996, 0.0532], ["Si", 0.4998, 0.8329, 0.0531], ["Si", 0.5002, 0.333, 0.0534], ["Si", 0.6665, 0.6667, 0.0543], ["Si", 0.8329, 0.0004, 0.053], ["Si", 0.6668, 0.1664, 0.0536], ["Si", 0.8331, 0.5, 0.0541], ["Si", 0.0002, 0.8326, 0.0537], ["Si", 0.0002, 0.3326, 0.0537], ["C", 0.1667, 0.5, 0.067], ["C", 0.3333, 0.8333, 0.067], ["C", 0.1667, 1.0, 0.067], ["C", 0.3333, 0.3333, 0.067], ["C", 0.5, 0.6667, 0.067], ["C", 0.5, 0.1667, 0.067], ["C", 0.6667, 0.5, 0.067], ["C", 0.8333, 0.8333, 0.067], ["C", 0.6667, 1.0, 0.067], ["C", 0.8333, 0.3333, 0.067], ["C", 0.0, 0.6667, 0.067], ["C", 0.0, 0.1667, 0.067], ["Si", 0.1667, 0.5, 0.1074], ["Si", 0.3333, 0.8333, 0.1074], ["Si", 0.1667, 1.0, 0.1074], ["Si", 0.3333, 0.3333, 0.1074], ["Si", 0.5, 0.6667, 0.1074], ["Si", 0.5, 0.1667, 0.1074], ["Si", 0.6667, 0.5, 0.1074], ["Si", 0.8333, 0.8333, 0.1074], ["Si", 0.6667, 1.0, 0.1074], ["Si", 0.8333, 0.3333, 0.1074], ["Si", 0.0, 0.6667, 0.1074], ["Si", 0.0, 0.1667, 0.1074], ["C", 0.1667, 0.6667, 0.1209], ["C", 0.3333, 0.0, 0.1209], ["C", 0.1667, 0.1667, 0.1209], ["C", 0.3333, 0.5, 0.1209], ["C", 0.5, 0.8333, 0.1209], ["C", 0.5, 0.3333, 0.1209], ["C", 0.6667, 0.6667, 0.1209], ["C", 0.8333, 0.0, 0.1209], ["C", 0.6667, 0.1667, 0.1209], ["C", 0.8333, 0.5, 0.1209], ["C", 0.0, 0.8333, 0.1209], ["C", 0.0, 0.3333, 0.1209], ["Si", 0.1667, 0.6667, 0.1612], ["Si", 0.3333, 0.0, 0.1612], ["Si", 0.1667, 0.1667, 0.1612], ["Si", 0.3333, 0.5, 0.1612], ["Si", 0.5, 0.8333, 0.1612], ["Si", 0.5, 0.3333, 0.1612], ["Si", 0.6667, 0.6667, 0.1612], ["Si", 0.8333, 0.0, 0.1612], ["Si", 0.6667, 0.1667, 0.1612], ["Si", 0.8333, 0.5, 0.1612], ["Si", 0.0, 0.8333, 0.1612], ["Si", 0.0, 0.3333, 0.1612], ["C", 1.0, 0.5, 0.1745], ["C", 0.1667, 0.8333, 0.1745], ["C", 0.0, 0.0, 0.1745], ["C", 0.1667, 0.3333, 0.1745], ["C", 0.3333, 0.6667, 0.1745], ["C", 0.3333, 0.1667, 0.1745], ["C", 0.5, 0.5, 0.1745], ["C", 0.6667, 0.8333, 0.1745], ["C", 0.5, 1.0, 0.1745], ["C", 0.6667, 0.3333, 0.1745], ["C", 0.8333, 0.6667, 0.1745], ["C", 0.8333, 0.1667, 0.1745], ["Si", 1.0, 0.5, 0.2149], ["Si", 0.1667, 0.8333, 0.2149], ["Si", 0.0, 0.0, 0.2149], ["Si", 0.1667, 0.3333, 0.2149], ["Si", 0.3333, 0.6667, 0.2149], ["Si", 0.3333, 0.1667, 0.2149], ["Si", 0.5, 0.5, 0.2149], ["Si", 0.6667, 0.8333, 0.2149], ["Si", 0.5, 1.0, 0.2149], ["Si", 0.6667, 0.3333, 0.2149], ["Si", 0.8333, 0.6667, 0.2149], ["Si", 0.8333, 0.1667, 0.2149], ["C", 0.1667, 0.6667, 0.2284], ["C", 0.3333, 0.0, 0.2284], ["C", 0.1667, 0.1667, 0.2284], ["C", 0.3333, 0.5, 0.2284], ["C", 0.5, 0.8333, 0.2284], ["C", 0.5, 0.3333, 0.2284], ["C", 0.6667, 0.6667, 0.2284], ["C", 0.8333, 0.0, 0.2284], ["C", 0.6667, 0.1667, 0.2284], ["C", 0.8333, 0.5, 0.2284], ["C", 0.0, 0.8333, 0.2284], ["C", 0.0, 0.3333, 0.2284], ["H", 0.1667, 0.6667, 0.2512], ["H", 0.3333, 0.0, 0.2512], ["H", 0.1667, 0.1667, 0.2512], ["H", 0.3333, 0.5, 0.2512], ["H", 0.5, 0.8333, 0.2512], ["H", 0.5, 0.3333, 0.2512], ["H", 0.6667, 0.6667, 0.2512], ["H", 0.8333, 0.0, 0.2512], ["H", 0.6667, 0.1667, 0.2512], ["H", 0.8333, 0.5, 0.2512], ["H", 0.0, 0.8333, 0.2512], ["H", 0.0, 0.3333, 0.2512], ["O", 0.0004, 0.7052, 0.6652], ["O", 0.7085, 0.3654, 0.7093], ["O", 0.333, 0.1452, 0.9647], ["O", 0.538, 0.1514, 0.6702], ["O", 0.2224, 0.7794, 0.806], ["O", 0.4838, 0.9639, 0.8589], ["Zn", 0.2969, 0.7572, 0.9278], ["Zn", 0.3153, 0.4862, 0.9452], ["O", 0.45, 0.7791, 0.902], ["Si", 0.6023, 0.5426, 0.7976], ["Si", 0.9845, 0.5386, 0.9007], ["O", 0.5285, 0.0734, 0.7985], ["Si", 0.9296, 0.3579, 0.8468], ["O", 0.2635, 0.3317, 0.7601], ["O", 0.5647, 0.3841, 0.8107], ["O", 0.0029, 0.5375, 0.6189], ["Zn", 0.6576, 0.2877, 0.792], ["O", 0.9704, 0.0092, 0.9094], ["O", 0.7076, 0.9834, 0.8125], ["O", 0.0012, 0.9824, 0.9656], ["Si", 0.1349, 0.178, 0.7717], ["O", 0.6961, 0.3394, 0.9648], ["O", 0.206, 0.6582, 0.6975], ["Si", 0.2878, 0.7372, 0.7799], ["O", 0.0017, 0.4313, 0.7196], ["O", 0.0312, 0.1667, 0.662], ["O", 0.5139, 0.2906, 0.8818], ["O", 0.8546, 0.9869, 0.721], ["O", 0.6829, 0.8871, 0.8654], ["Zn", 0.0818, 0.6787, 0.7287], ["O", 0.1967, 0.854, 0.9654], ["Zn", 0.7829, 0.8659, 0.8279], ["O", 0.8423, 0.2025, 0.9636], ["O", 0.3452, 0.1793, 0.6209], ["O", 0.5829, 0.8887, 0.7107], ["Si", 0.9972, 0.6761, 0.6312], ["O", 0.6526, 0.537, 0.7651], ["Zn", 0.6637, 0.1053, 0.6469], ["O", 0.795, 0.2994, 0.8236], ["O", 0.0227, 0.862, 0.7115], ["O", 0.6447, 0.8013, 0.6182], ["Zn", 0.925, 0.8172, 0.9143], ["O", 0.8745, 0.2098, 0.8656], ["Si", 0.0313, 0.8638, 0.6761], ["Si", 0.1105, 0.3344, 0.6542], ["O", 0.4632, 0.8071, 0.7836], ["O", 0.6939, 0.6588, 0.7131], ["O", 0.8652, 0.8028, 0.757], ["Si", 0.9541, 0.9301, 0.7348], ["O", 0.7435, 0.9883, 0.6619], ["Zn", 0.2527, 0.0624, 0.7125], ["O", 0.1716, 0.3572, 0.6218], ["Si", 0.1124, 0.4861, 0.692], ["O", 0.2317, 0.5592, 0.7772], ["Si", 0.5085, 0.8236, 0.8696], ["Si", 0.7203, 0.0206, 0.7263], ["O", 0.7806, 0.1815, 0.715], ["Si", 0.6677, 0.6602, 0.9519], ["Zn", 0.3546, 0.031, 0.6445], ["Zn", 0.3893, 0.7518, 0.7195], ["O", 0.6746, 0.6419, 0.9184], ["O", 0.4893, 0.9964, 0.6209], ["Si", 0.5474, 0.2592, 0.6962], ["O", 0.4007, 0.6668, 0.8522], ["Si", 0.1697, 0.1239, 0.8329], ["O", 0.6653, 0.8029, 0.9645], ["Zn", 0.5181, 0.3493, 0.6399], ["O", 0.1119, 0.065, 0.7447], ["Si", 0.8956, 0.0301, 0.6458], ["Zn", 0.9014, 0.0513, 0.8762], ["Zn", 0.4069, 0.081, 0.8837], ["Zn", 0.6884, 0.0948, 0.8438], ["Si", 0.3363, 0.0035, 0.9522], ["O", 0.2607, 0.2996, 0.8408], ["O", 0.9522, 0.489, 0.8674], ["O", 0.9712, 0.9947, 0.6185], ["Zn", 0.5323, 0.4496, 0.9031], ["O", 0.0007, 0.0247, 0.8422], ["O", 0.4059, 0.5792, 0.7339], ["O", 0.441, 0.1731, 0.7225], ["O", 0.146, 0.8215, 0.619], ["Zn", 0.9454, 0.3175, 0.7895], ["O", 0.0141, 0.4111, 0.6634], ["Si", 0.5957, 0.971, 0.7882], ["O", 0.9043, 0.892, 0.6658], ["O", 0.6848, 0.0232, 0.7592], ["Zn", 0.3087, 0.5652, 0.8884], ["O", 0.3615, 0.6639, 0.62], ["O", 0.1844, 0.1145, 0.7981], ["O", 0.5016, 0.5156, 0.6192], ["O", 0.069, 0.4084, 0.8258], ["O", 0.1602, 0.3147, 0.9639], ["O", 0.4806, 0.0058, 0.9655], ["O", 0.2216, 0.4203, 0.6823], ["O", 0.3254, 0.6569, 0.9628], ["Zn", 0.4846, 0.5217, 0.6998], ["O", 0.8872, 0.5858, 0.7368], ["Si", 0.8457, 0.3523, 0.9518], ["O", 0.5174, 0.6594, 0.6668], ["Zn", 0.3473, 0.9582, 0.8231], ["O", 0.2015, 0.9862, 0.6732], ["O", 0.3481, 0.437, 0.9088], ["O", 0.8086, 0.3326, 0.763], ["O", 0.8684, 0.3877, 0.9185], ["O", 0.2852, 0.0724, 0.8456], ["Si", 0.3416, 0.5046, 0.7643], ["Si", 0.8248, 0.3427, 0.728], ["Si", 0.7717, 0.6395, 0.7413], ["O", 0.8074, 0.6591, 0.9665], ["O", 0.4947, 0.3652, 0.6806], ["O", 0.2635, 0.7852, 0.7482], ["O", 0.9897, 0.1787, 0.7767], ["O", 0.9856, 0.4892, 0.9669], ["O", 0.9669, 0.6745, 0.9076], ["O", 0.3285, 0.9723, 0.9187], ["Si", 0.5039, 0.6633, 0.6331], ["O", 0.1511, 0.5778, 0.9081], ["O", 0.7073, 0.6738, 0.8172], ["Zn", 0.0466, 0.1374, 0.9409], ["O", 0.5164, 0.5187, 0.9653], ["Zn", 0.6955, 0.815, 0.6858], ["Zn", 0.2787, 0.4917, 0.8278], ["Zn", 0.4536, 0.3101, 0.8449], ["O", 0.8534, 0.6715, 0.6181], ["O", 0.4417, 0.5341, 0.7935], ["O", 0.667, 0.3362, 0.6202], ["O", 0.8398, 0.1477, 0.621]]}, "definitions": "The barrier for holes is the channel's valence edge less the insulator's, and that for electrons is the insulator's conduction edge less the channel's. By our own rule, the glass's valence edge passes over one filled level for every 20 anions, which in oxides usually puts it 0.2 to 0.7 eV under the highest, and with nitrogen can put it further. Its conduction edge passes over up to as many empty levels that are spread over fewer than ten atoms.", "run_times": ["r²SCAN and HSE06 on the channel's crystal (8 atoms): 8 s on 16 vCPUs (Intel Xeon).", "melt, quench and vibrations of the glass with PET-MAD, 6 runs (125 atoms): 3,108 to 3,259 s each on 4 vCPUs (AMD EPYC).", "r²SCAN relaxation of the glass in the DFT code, 6 runs (125 atoms): 172 to 608 s each on 16 vCPUs (AMD EPYC, Intel Xeon).", "levels of the glass in the DFT code, once with HSE06 and twice with dielectric-dependent PBE0, 6 runs (125 atoms): 510 to 662 s each on 16 vCPUs (AMD EPYC, Intel Xeon).", "melt and quench of the insulator on the channel with PET-MAD, 10 runs (295 atoms): 763 to 2,133 s each on 16 vCPUs (AMD EPYC, Intel Xeon).", "r²SCAN relaxation of the stack in the DFT code, 10 runs (391 atoms): 216 to 434 s each on 16 vCPUs (Intel Xeon)."]}